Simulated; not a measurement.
{"formula": "V2MoF8", "space_group": "C2/m", "property": "relaxed structure and formation energy", "method": {"name": "r²SCAN+U (U = 1 eV on V and 2.7 eV on Mo)", "program": "dft", "known_error": "On oxides and halides with a U in our tests, it missed measured formation enthalpies by 0.03 eV per atom and volumes by 1% on average. Its competing phases and elements may have used any of our builds. Put on one zero, their energies agreed within 0.13 meV per atom in nine of ten, but about one magnetic run in fifty ended in another state."}, "notes": ["A learned potential took the relaxation's first steps, and DFT finished it. No distortion of lower symmetry was looked for, except any that an order of spins or orbitals brings, so the crystal may be unstable against one.", "The hull is built from a list of measured and predicted phases of these elements, in the same method. Most of those were relaxed by a learned potential and then loosely by DFT, which in a few left the potential's cell as it was.", "The energies of the metals with a U, and of O₂, F₂ and Cl₂, each have a shift that is fitted to measured formation enthalpies.", "In our tests on fluorides of Cr and Co, the method favoured the metal's higher valence by about 0.2 eV per metal atom, which bears on the energy above the hull.", "The states at the Fermi level are averaged over about 0.1 eV.", "A label such as F1 counts that element's sites, in the structure's order.", "The formation energy is relative to V's fitted energy, Mo's fitted energy and F₂'s fitted energy.", "Our list of phases has no other structure of this formula, so none was compared.", "r²SCAN+U can choose the wrong magnetic order, or give one to a crystal that really has none."], "caution": "Some of these results are doubtful; see the notes after them.", "structure": {"cell": {"a": 9.659, "b": 6.962, "c": 4.182, "beta": 90.98}, "sites": [["V", "4i", 0.38, 0, 0.7494], ["Mo", "2a", 0, 0, 0], ["F", "4i", 0.18, 0, 0.7447], ["F", "4i", 0.4068, 0, 0.2477], ["F", "8j", 0.1013, 0.2192, 0.243]], "relaxed_in": "r²SCAN+U (U = 1 eV on V and 2.7 eV on Mo)", "before_relaxation": {"source": "a calculated one from the Alexandria database", "space_group": "C2/m", "cell": {"a": 9.884, "b": 7.079, "c": 4.287, "beta": 90.3}, "sites": [["V", "4i", 0.3788, 0, 0.7541], ["Mo", "2a", 0, 0, 0], ["F", "4i", 0.1789, 0, 0.7405], ["F", "4i", 0.4097, 0, 0.2515], ["F", "8j", 0.1017, 0.2177, 0.2412]]}}, "values": {"formation_energy_eV_per_atom": -2.931, "energy_above_hull_meV_per_atom": 70, "band_gap_eV": 0.0, "states_at_fermi_level_per_eV_per_atom": 0.7, "unenhanced_sommerfeld_coefficient_mJ_per_K2_per_mol_of_atoms": 1.65, "density_g_per_cm3": 4.13, "volume_Å3_per_atom": 12.78, "magnetic_order": "antiferromagnetic", "kind_of_order_is_decided_in_this_method": false, "net_moment_μB_per_formula_unit": 0.0, "dimensions_of_bonding": 3, "is_polar": false, "nearest_neighbours_Å": {"V–F": 1.93, "Mo–F": 2.06}, "neighbours": {"V": "6 F at 1.93 to 2.12 Å [VF₆ octahedron, angles 82 to 97°]", "Mo": "6 F (2 at 2.06 and 4 at 2.07 Å) [MoF₆ octahedron, angles 82 to 98°]", "F1": "1 V at 1.93 Å and 1 Mo at 2.06 Å (V–F–Mo 148°)", "F2": "3 V (1 at 2.06, 1 at 2.10 and 1 at 2.12 Å)", "F3": "1 V at 1.96 Å and 1 Mo at 2.07 Å (V–F–Mo 142°)"}, "shortest_distances_of_other_pairs_Å": {"V–V": 3.1, "V–Mo": 3.81}, "lowest_mixture_of_other_formulas": [{"formula": "VF3", "space_group": "R-3c", "share_of_atoms": 0.485, "formation_energy_eV_per_atom": -3.192}, {"formula": "VMoF6", "space_group": "R-3", "share_of_atoms": 0.485, "formation_energy_eV_per_atom": -2.998, "structure_is_by_analogy": true}, {"formula": "Mo", "share_of_atoms": 0.03}], "energy_above_that_mixture_meV_per_atom": 70}, "notes_on_the_results": {"notes": ["Through its 6 F, V shares edges with 2 V, and corners with 2 V (V–F–V 166°) and 3 Mo. Through its 6 F, Mo shares corners with 6 V.", "The lowest calculated mixture of competing phases rests on the fitted energy of Mo, with which that metal's compounds are usually off by 0.1 eV for each of its atoms, and seldom by over 0.3. Alloys and other metal-rich compounds of Mo are left out in r²SCAN+U, and one of them might lower the mixture.", "The magnetic order is undecided, since the lowest states are too close to rank with confidence.", "Occupations of the d shells' natural orbitals, out of 1 for each spin, with U = 2.7 eV on Mo and 1 eV on V: V, majority 0.99 × 2, 0.55, 0.16, 0.12 and minority 0.14, 0.11, 0.07, 0.05 × 2; Mo, majority 0.98 × 3, 0.22 × 2 and minority 0.20, 0.19, 0.09 × 2, 0.08.", "The electrons with a U may settle in several states, and this is the lowest that a search found in this cell.", "Its Fermi level lies less than 0.1 eV above a gap of about 0.9 eV, with 2 electrons between them for every 22 atoms, and about 0.1 eV below a gap of about 2.4 eV, with 2 holes between them for every 22 atoms.", "The crystal comes out as a metal with its U, which suits insulators: a U favours moments, and an order of charges or orbitals that would open a gap can be missed."]}, "run_times": {"relaxation_and_ground_state": ["The learned potential PET-OMat, first guess at the structure, which DFT may not use (11 atoms): 9 s on 4 vCPUs (AMD EPYC).", "r²SCAN+U single point, 5 runs: from 11 s (22 atoms, 24 k-points, spin-polarised, light settings) to 19 s (11 atoms, 192 k-points, light settings) on 4 vCPUs, summing to 75 s.", "r²SCAN+U single point, 20 runs (spin-polarised): from 8 s (11 atoms, 192 k-points, light settings) to 24 s (22 atoms, 294 k-points) on 16 vCPUs, summing to 4.4 min.", "r²SCAN+U search for the lowest filling of the orbitals, 2 runs (16 k-points, spin-polarised, light settings): 17 s (22 atoms) and 62 s (11 atoms) on 4 vCPUs.", "r²SCAN+U relaxation, 3 runs (spin-polarised, 6 steps): from 18 s (11 atoms, 252 k-points) to 30 s (22 atoms, 144 k-points) on 16 vCPUs (AMD EPYC), summing to 74 s.", "r²SCAN+U single point with band energies (22 atoms, 294 k-points, bands at 214 k-points, spin-polarised): 52 s on 16 vCPUs (AMD EPYC).", "Together these used 1.9 vCPU-hours."]}}